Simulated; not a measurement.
{"formula": "Ti8In4CN3", "space_group": "P-3m1", "property": "relaxed structure and formation energy", "method": {"name": "r²SCAN", "program": "dft", "known_error": "On alloys and other crystals with few anions or none in our tests, it missed measured formation enthalpies by 0.05 eV per atom and volumes by 1.5% on average. Its competing phases and elements may have used any of our builds. Put on one zero, their energies agreed within 0.13 meV per atom in nine of ten, but about one magnetic run in fifty ended in another state."}, "notes": ["A learned potential took the relaxation's first steps, and DFT finished it. No distortion of lower symmetry was looked for, except any that an order of spins or orbitals brings, so the crystal may be unstable against one.", "The hull is built from a list of measured and predicted phases of these elements, in the same method. Most of those were relaxed by a learned potential and then loosely by DFT, which in a few left the potential's cell as it was.", "In our tests the cohesive energies of 22 transition metals missed by 0.4 eV per atom on average, and a compound carries its elements' errors in proportion.", "The states at the Fermi level are averaged over about 0.1 eV.", "A label such as Ti1 counts that element's sites, in the structure's order.", "Our list of phases has no other structure of this formula, so none was compared."], "values": {"formation_energy_eV_per_atom": -1.106, "energy_above_hull_meV_per_atom": 0, "cohesive_energy_eV_per_atom": 5.42, "band_gap_eV": 0.0, "states_at_fermi_level_per_eV_per_atom": 0.54, "unenhanced_sommerfeld_coefficient_mJ_per_K2_per_mol_of_atoms": 1.27, "density_g_per_cm3": 6.41, "volume_Å3_per_atom": 14.5, "magnetic_order": "none", "dimensions_of_bonding": 3, "is_polar": false, "nearest_neighbours_Å": {"Ti–N": 2.09, "Ti–C": 2.11, "Ti–In": 2.98}, "neighbours": {"Ti1": "3 C at 2.11 Å, 9 Ti (3 at 2.86 and 6 at 3.10 Å) and 3 In at 3.01 Å", "Ti2, Ti3 and Ti4": "3 N at 2.09 to 2.10 Å, 9 Ti at 2.82 to 3.10 Å and 3 In at 2.98 to 2.99 Å", "In1 and In2": "6 Ti at 2.98 to 3.01 Å and 6 In at 3.10 Å [anticuboctahedron]", "C": "6 Ti at 2.11 Å [CTi₆ octahedron, angles 86 to 94°]", "N1 and N2": "6 Ti at 2.09 to 2.10 Å [NTi₆ octahedron, angles 85 to 95°]"}, "lowest_mixture_of_other_formulas": [{"formula": "Ti2InN", "space_group": "P6_3/mmc", "share_of_atoms": 0.75, "formation_energy_eV_per_atom": -1.21, "structure_is_from": "the Materials Project"}, {"formula": "Ti2InC", "space_group": "P6_3/mmc", "share_of_atoms": 0.25, "formation_energy_eV_per_atom": -0.794, "structure_is_from": "the Materials Project"}], "energy_above_that_mixture_meV_per_atom": 0}, "structure": {"cell": {"a": 3.096, "c": 27.961}, "sites": [["Ti", "2d", "1/3", "2/3", 0.04], ["Ti", "2d", "1/3", "2/3", 0.2121], ["Ti", "2d", "1/3", "2/3", 0.5394], ["Ti", "2d", "1/3", "2/3", 0.7098], ["In", "2d", "1/3", "2/3", 0.3754], ["In", "2d", "1/3", "2/3", 0.8735], ["C", "1a", 0, 0, 0], ["N", "1b", 0, 0, 0.5], ["N", "2c", 0, 0, 0.2509]], "relaxed_in": "r²SCAN", "before_relaxation": {"source": "a calculated one, made by putting other elements into a structure from the Materials Project or the Crystallography Open Database and relaxing it with the learned potential PET-OMat", "space_group": "P-3m1", "cell": {"a": 3.117, "c": 28.084}, "sites": [["Ti", "2d", "1/3", "2/3", 0.0397], ["Ti", "2d", "1/3", "2/3", 0.2123], ["Ti", "2d", "1/3", "2/3", 0.5389], ["Ti", "2d", "1/3", "2/3", 0.7098], ["In", "2d", "1/3", "2/3", 0.3757], ["In", "2d", "1/3", "2/3", 0.8735], ["C", "1a", 0, 0, 0], ["N", "1b", 0, 0, 0.5], ["N", "2c", 0, 0, 0.2512]]}}, "notes_on_the_results": {"notes": ["Through its 3 C, Ti1 shares edges with 3 Ti, and corners with 9 Ti (Ti–C–Ti 94 to 180°). Through their 3 N, Ti2 to Ti4 each share edges with 3 Ti, and corners with 9 Ti (Ti–N–Ti 95 to 180°). That count leaves out In.", "The formation energy is relative to ω-Ti (lower in r²SCAN than its usual form), tetragonal In, graphite and N₂ molecules.", "No lower state came from starting with parallel or opposed spins."]}, "run_times": {"relaxation_and_ground_state": ["The learned potential PET-MAD, first guess at the structure, which DFT may not use (16 atoms): 14 s on 4 vCPUs (Intel Xeon).", "r²SCAN single point, 11 runs (16 atoms): from 11 s (144 k-points, light settings) to 45 s (144 k-points, spin-polarised, light settings) on 4 vCPUs (AMD EPYC), summing to 4.2 min.", "r²SCAN single point, 2 runs: 13 s (16 atoms, 512 k-points) and 45 s (32 atoms, 72 k-points, spin-polarised, light settings) on 16 vCPUs (AMD EPYC).", "r²SCAN relaxation (16 atoms, 225 k-points, 7 steps): 17 s on 16 vCPUs (AMD EPYC).", "r²SCAN single point with band energies (16 atoms, 225 k-points, bands at 102 k-points): 13 s on 16 vCPUs (AMD EPYC).", "Together these used 41 vCPU-minutes."]}}